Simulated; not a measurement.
{"formula": "Ca2MgSn3Te6", "space_group": "C2/m", "property": "phonon spectrum", "method": {"name": "harmonic phonons by finite displacements in r²SCAN+rVV10", "program": "The DFT code for the forces and phonopy 4.13 for the interpolation, with our own scripts for the force constants and sums", "known_error": "In our tests of r²SCAN on insulators without moments, the highest optical frequency at Γ, without any longitudinal shift, was typically 1.3% from the measured one (91 crystals) and the entropy at 298 K 1.2% (62), with nine in ten within about 6 and 4%, but one soft polar mode was 30% too low."}, "notes": ["The force constants are from frozen waves at 6 distinct wavevectors, on a superlattice that is at least 8 Å across.", "The LO–TO splitting is from Born charges and ε∞ found by perturbation theory with r²SCAN.", "The optical frequencies at Γ are without the shift of the longitudinal modes.", "On a superlattice under 10 Å across the displacements may be off by 5% or more, since it has few of the long waves on which they rest.", "The sums over the modes are given whether or not the crystal survives to each temperature, and leave out anharmonicity and thermal expansion.", "An instability between the calculated wavevectors could be missed, as could a weak one to a uniform strain.", "The Debye temperature is that of a Debye spectrum with the same mean frequency, and can lie far from the usual one, which rests on the sound waves.", "The dispersion's lines are in the reciprocal axes of the conventional cell, and run from Γ up to the wave that doubles the primitive cell. A point with * is interpolated, which is least sure for the lowest branches, and can make a real mode imaginary. At ζ = 0 the longitudinal modes have their shift for that direction. On a superlattice under 10 Å across, a low mode with * can be off by half or more, as one was in our test of HfVGe.", "Wavevectors q are in the reciprocal axes of the conventional cell.", "The values leave out spin–orbit coupling.", "The remaining notes are on the crystal's structure and ground state.", "Without spin–orbit coupling, a narrow gap in r²SCAN+rVV10 of a compound of Sb, Te, Hg or Tl can be too wide as well as too narrow."], "values": {"has_imaginary_modes": false, "highest_frequency_cm-1": 225, "optical_frequencies_at_gamma_cm-1": [34, 37, 40, 40, 49, 50, 59, 60, 60, 65, 66, 72, 78, 79, 95, 100, 100, 101, 104, 105, 108, 112, 117, 117, 118, 151, 162, 163, 165, 168, 178, 187, 196], "highest_longitudinal_frequency_at_gamma_cm-1": 225, "frequencies_at_zone_boundary_cm-1": {"q = (1, 0, 0)": [25, 26, 29, 30, 34, 37, 49, 50, 56, 59, 62, 63, 66, 70, 78, 80, 81, 82, 97, 99, 100, 107, 108, 109, 112, 117, 123, 127, 153, 162, 163, 169, 175, 184, 189, 203], "q = (0, 0, 1/2)": [34, 35, 36, 42, 45, 46, 54, 60, 63, 66, 67, 68, 72, 76, 78, 82, 83, 83, 84, 87, 92, 94, 100, 106, 112, 126, 127, 128, 162, 165, 166, 170, 180, 188, 199, 200], "q = (1, 0, 1/2)": [35, 43, 45, 48, 51, 52, 55, 61, 63, 66, 66, 67, 70, 72, 75, 78, 79, 83, 84, 85, 86, 90, 99, 101, 116, 120, 127, 148, 155, 165, 166, 166, 172, 188, 197, 223], "q = (1/2, 1/2, 0)": [40, 43, 46, 52, 53, 55, 57, 60, 60, 65, 67, 68, 70, 72, 75, 77, 81, 88, 96, 98, 98, 101, 102, 108, 110, 113, 117, 118, 151, 164, 166, 168, 169, 179, 187, 196], "q = (1/2, 1/2, 1/2)": [40, 45, 51, 51, 55, 55, 57, 60, 63, 69, 73, 76, 77, 79, 82, 84, 85, 88, 89, 92, 92, 95, 98, 102, 107, 109, 117, 122, 152, 165, 170, 171, 172, 177, 188, 196]}, "dispersion_cm-1": {"(ζ, 0, 0)": {"ζ = 0": [0, 0, 0, 34, 38, 40, 40, 49, 54, 59, 60, 61, 65, 66, 78, 79, 87, 95, 100, 100, 101, 104, 105, 111, 112, 117, 118, 126, 157, 162, 163, 165, 177, 184, 187, 217], "ζ = 1/2*": [15, 15, 34, 36, 37, 37, 39, 49, 50, 58, 63, 64, 69, 71, 74, 78, 83, 88, 97, 99, 100, 101, 108, 113, 116, 117, 119, 128, 155, 162, 163, 167, 175, 181, 190, 211], "ζ = 1": [25, 26, 29, 30, 34, 37, 49, 50, 56, 59, 62, 63, 66, 70, 78, 80, 81, 82, 97, 99, 100, 107, 108, 109, 112, 117, 123, 127, 153, 162, 163, 169, 175, 184, 189, 203]}, "(0, ζ, 0)": {"ζ = 0": [0, 0, 0, 37, 40, 40, 40, 50, 56, 59, 60, 61, 66, 72, 78, 79, 94, 95, 100, 100, 101, 104, 105, 108, 112, 117, 118, 134, 151, 163, 165, 168, 178, 187, 194, 196], "ζ = 1/2*": [40, 46, 49, 52, 53, 55, 56, 57, 60, 64, 65, 69, 71, 72, 75, 76, 82, 87, 97, 97, 98, 98, 104, 111, 112, 114, 116, 117, 152, 163, 166, 167, 173, 175, 187, 197], "ζ = 1": [25, 26, 29, 30, 34, 37, 49, 50, 56, 59, 62, 63, 66, 70, 78, 80, 81, 82, 97, 99, 100, 107, 108, 109, 112, 117, 123, 127, 153, 162, 163, 169, 175, 184, 189, 203]}, "(0, 0, ζ)": {"ζ = 0": [0, 0, 0, 34, 40, 40, 42, 49, 59, 60, 60, 65, 66, 72, 73, 78, 89, 95, 100, 100, 101, 105, 106, 112, 113, 117, 118, 125, 160, 162, 163, 165, 174, 187, 187, 210], "ζ = 1/4*": [17, 26, 32, 38, 45, 47, 49, 50, 52, 60, 66, 68, 68, 72, 74, 79, 86, 93, 93, 94, 98, 102, 104, 108, 112, 120, 123, 128, 161, 163, 164, 169, 176, 187, 191, 207], "ζ = 1/2": [34, 35, 36, 42, 45, 46, 54, 60, 63, 66, 67, 68, 72, 76, 78, 82, 83, 83, 84, 87, 92, 94, 100, 106, 112, 126, 127, 128, 162, 165, 166, 170, 180, 188, 199, 200]}}, "density_of_states": {"bin_width_cm-1": 20, "percent_of_modes": [0, 2, 20, 20, 19, 13, 3, 3, 12, 6, 1, 0]}, "mean_frequency_cm-1": 99, "mean_frequency_by_element_cm-1": {"Ca": 160, "Mg": 145, "Sn": 74, "Te": 85}, "debye_temperature_of_the_mean_frequency_K": 191, "widest_gap_cm-1": 0, "zero_point_energy_meV_per_atom": 18.5, "vibrational_free_energy_meV_per_atom": {"50 K": 17, "100 K": 9, "200 K": -22, "298 K": -64, "600 K": -239, "1000 K": -530}, "vibrational_entropy_J_per_K_mol_atoms": {"50 K": 8.8, "100 K": 21.0, "200 K": 36.6, "298 K": 46.2, "600 K": 63.4, "1000 K": 76.1}, "isochoric_heat_capacity_J_per_K_mol_atoms": {"50 K": 13.9, "100 K": 20.7, "200 K": 23.7, "298 K": 24.4, "600 K": 24.8, "1000 K": 24.9}, "isochoric_specific_heat_at_298_K_J_per_g_K": 0.239, "mean_on_site_force_constant_N_per_m": {"Ca": 64, "Mg": 32, "Sn": 45, "Te": 61}, "rms_displacement_along_one_axis_at_298_K_Å": {"Ca": 0.111, "Mg": 0.15, "Sn": 0.13, "Te": 0.11}, "rms_displacement_along_one_axis_at_0_K_Å": {"Ca": 0.055, "Mg": 0.074, "Sn": 0.047, "Te": 0.042}, "rms_displacement_by_axis_at_298_K_Å": {"Ca": {"a": 0.116, "b": 0.108, "c": 0.11}, "Mg": {"a": 0.132, "b": 0.156, "c": 0.161}, "Sn": {"a": 0.129, "b": 0.131, "c": 0.131}, "Te": {"a": 0.112, "b": 0.109, "c": 0.109}}}, "structure": {"cell": {"a": 19.424, "b": 4.456, "c": 8.95, "beta": 103.52}, "sites": [["Ca", "4i", 0.3347, 0, 0.6676], ["Mg", "2a", 0, 0, 0], ["Sn", "2c", 0, 0, 0.5], ["Sn", "4i", 0.3343, 0, 0.164], ["Te", "4i", 0.1578, 0, 0.0803], ["Te", "4i", 0.1671, 0, 0.5829], ["Te", "4i", 0.4977, 0, 0.2364]], "relaxed_in": "r²SCAN+rVV10", "starting_structure": "a calculated one from the Alexandria database"}, "ground_state": {"method": "r²SCAN+rVV10", "program": "dft", "energy_above_hull_meV_per_atom": 62, "magnetic_order": "none"}, "notes_on_the_results": {"notes": ["The zone's boundary is listed only where a wave doubles the cell. The softest mode there has 60% of its kinetic energy on Te and 33% on Sn, and moves the atoms mostly along b.", "The spectrum has no gap wider than 6 cm⁻¹."]}, "run_times": {"this_property": ["r²SCAN+rVV10 single point, 106 runs: from 17 s (12 atoms, 192 k-points) to 87 s (24 atoms, 96 k-points) on 16 vCPUs, summing to 1.7 h.", "r²SCAN DFPT permittivity and Born charges with their ground state (12 atoms, 80 k-points, further k-points of its own for the field's response): 2.7 min on 16 vCPUs (AMD EPYC).", "phonopy, phonon spectrum and thermal properties from given force constants (12 atoms): 7 s on 4 vCPUs (Intel Xeon).", "phonopy, phonon density of states from given force constants (12 atoms): 3 s on 4 vCPUs (Intel Xeon).", "phonopy, phonon dispersion from given force constants (12 atoms): 2 s on 4 vCPUs (Intel Xeon).", "Together these used 27 vCPU-hours."]}}